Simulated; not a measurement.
{"formula": "TiNb4Mo3", "space_group": "Pmmm", "property": "Bader charges", "method": {"name": "r²SCAN, with Bader's analysis of the density", "program": "our DFT code", "known_error": "In our tests on over 100 crystals, our DFT code's and VASP's mean charges of an element differed by 0.01 e in the median, and by about 0.3 e at most, in perchlorates, where our DFT code's match a calculation with all the electrons."}, "notes": ["Sites are numbered by element in the order of the structure's list, and are given only where an element's atoms differ by 0.05 e or more.", "A Bader charge is not an oxidation state: in a salt it's usually smaller, and in an alloy it also counts how the atoms share the space.", "Our own script averages the atoms' charges, and gives any maximum of the density on a bond between two like atoms of a non-metal or metalloid to those atoms.", "Electrons between the atoms, as in an electride, count as an atom's unless the density has a maximum there."], "structure": {"cell": {"a": 3.226, "b": 4.581, "c": 9.114}, "sites": [["Ti", "1a", 0, 0, 0], ["Nb", "1f", 0.5, 0.5, 0], ["Nb", "1h", 0.5, 0.5, 0.5], ["Nb", "2s", 0.5, 0, 0.2575], ["Mo", "1c", 0, 0, 0.5], ["Mo", "2r", 0, 0.5, 0.2454]], "relaxed_in": "r²SCAN", "starting_structure": "a calculated one from the Alexandria database"}, "values": {"mean_charges_e": {"Ti": 0.91, "Nb": 0.3, "Mo": -0.71}, "charges_of_unlike_sites_e": {"Nb1": -0.03, "Nb2": 0.58, "Nb3": 0.33, "Mo1": -0.61, "Mo2": -0.76}, "mean_basin_volumes_Å3": {"Ti": 11.7, "Nb": 16.5, "Mo": 19.0}}, "ground_state": {"method": "r²SCAN", "program": "our DFT code", "energy_above_hull_meV_per_atom": 22, "magnetic_order": "none"}, "run_times": {"this_property": ["Our DFT code, r²SCAN single point with Bader charges (8 atoms, 640 k-points): 37 s on 4 vCPUs (AMD EPYC)."]}}